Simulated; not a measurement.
{"formula": "CuAmS2", "space_group": "P2_1/c", "property": "band gap", "method": {"name": "HSE06, without phonons or spin–orbit coupling", "program": "our DFT code", "known_error": "We have no test on such magnets, and in our tests on four magnetic dioxides of actinides HSE06 missed the measured gap by 0.3 eV on average."}, "notes": ["With americium this gap may depend on the code: in our one test, of its diiodide, VASP's was 0.4 eV narrower than our DFT code's.", "HSE06 with spin–orbit coupling isn't set up here for magnets.", "Spin–orbit coupling, which is left out, splits a partly filled f shell, and may change this gap markedly.", "The remaining notes are on the crystal's structure and ground state.", "Nearly all the compounds of Am from which the hull is built are copies of like elements' compounds, so a missing competing phase is likelier than usual.", "A partly filled 5f shell has several states in r²SCAN, and a calculation can end in one that is up to 0.1 eV per atom above the lowest, with another gap and another ranking of the magnetic orders. In our tests against measurement, r²SCAN bound trivalent americium too weakly, by about 0.8 eV for each Am atom, and tetravalent by 0.4. So it can make americium divalent where it really isn't.", "The ground state's moments on americium are the spins alone, without the orbital moments that spin–orbit coupling brings. In trivalent americium, the usual kind, the orbital moment cancels the spin, so americium may really have no moment.", "r²SCAN puts the filled 5f levels of americium too high and the empty ones too low, which can close a gap, and then makes its magnetic order unreliable.", "r²SCAN can give a metal moments that are too large, or that the real one lacks, and can choose the wrong order."], "caution": "The crystal's structure or ground state is in some doubt; see the notes after the results.", "structure": {"cell": {"a": 6.539, "b": 7.078, "c": 6.785, "beta": 98.17}, "sites": [["Cu", "4e", 0.0817, 0.1604, 0.0527], ["Am", "4e", 0.3076, 0.5588, 0.1899], ["S", "4e", 0.0822, 0.6156, 0.7761], ["S", "4e", 0.4144, 0.2272, 0.0036]], "relaxed_in": "r²SCAN", "starting_structure": "a guess, made by putting other elements into another crystal's structure, with its cell estimated from like compounds, by learned potentials and a fit to DFT's volumes"}, "values": {"band_gap_eV": 0.7, "gap_type": "direct", "valence_top_at": "Γ", "conduction_bottom_at": "Γ", "least_direct_gap_eV": 0.7, "band_gap_with_spin_orbit_eV": null}, "ground_state": {"method": "r²SCAN", "program": "our DFT code", "energy_above_hull_meV_per_atom": 0, "band_gap_eV": 0.0, "band_gap_with_spin_orbit_eV": 0.0, "magnetic_order": "ferromagnetic"}, "notes_on_the_results": {"notes": ["Both edges belong to the majority spin.", "The structure was relaxed as a metal's, since r²SCAN leaves it no gap.", "The remaining notes are on the crystal's structure and ground state.", "Spin–orbit coupling takes the ground state's density of states at the Fermi level from 0.60 to 0.79 per eV per atom. So large a change may come from a sharp peak, and is then unreliable."]}, "run_times": {"this_property": ["Our DFT code, HSE06 single point with band energies, 2 runs (16 atoms, 54 k-points, spin-polarised): 21 min (bands at 5 k-points) and 26 min (bands at 16 k-points) on 16 vCPUs (Intel Xeon).", "Our DFT code, HSE06 single point with band energies (16 atoms, 54 k-points, bands at 16 k-points, spin-polarised): 16 min on 32 vCPUs (Intel Xeon).", "Our DFT code, PBEsol+U single point, 2 runs (16 atoms, 8 k-points, spin-polarised): 32 to 42 s each on 4 vCPUs (Intel Xeon).", "Our DFT code, PBEsol+U search for the lowest filling of the orbitals (16 atoms, 8 k-points, spin-polarised, light settings): 2.1 min on 4 vCPUs (Intel Xeon).", "Together these used 21 vCPU-hours."]}}